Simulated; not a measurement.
{"formula": "SrAu2Zn", "space_group": "R-3m", "property": "electric field gradients and quadrupole couplings", "method": {"name": "r²SCAN", "program": "dft", "known_error": "These runs use's own PAW data, which differ from the ground state's."}, "notes": ["The gradients are for atoms at rest. Vzz is the tensor's principal value of largest size. A coupling is the size of eQVzz/h, for the isotope's tabulated quadrupole moment Q (Stone, IAEA, INDC(NDS)-0833, 2021).", "Spin–orbit coupling is left out, which can move the gradients at and beside Au. In our tests it moved some heavy elements' by next to nothing, and Bi's in Bi₂Se₃ by over half."], "caution": "Some of these results are doubtful; see the notes after them.", "values": {"sites": {"Sr": {"Vzz_1e21_V_per_m2": -4.22, "asymmetry": 0.0, "isotope": "87Sr", "quadrupole_coupling_size_MHz": 31.1, "highest_NQR_line_MHz": 5.18}, "Au": {"Vzz_1e21_V_per_m2": 20.7, "asymmetry": 0.0, "Vzz_axis": "along c", "isotope": "197Au", "quadrupole_coupling_size_MHz": 274, "highest_NQR_line_MHz": 137}, "Zn": {"Vzz_1e21_V_per_m2": 6.84, "asymmetry": 0.0, "isotope": "67Zn", "quadrupole_coupling_size_MHz": 20.2, "highest_NQR_line_MHz": 6.05}}}, "structure": {"cell": {"a": 4.519, "c": 15.886}, "sites": [["Sr", "3a", 0, 0, 0], ["Au", "6c", 0, 0, 0.2059], ["Zn", "3b", 0, 0, 0.5]], "relaxed_in": "r²SCAN", "starting_structure": "a calculated one from the Alexandria database"}, "ground_state": {"method": "r²SCAN", "program": "dft", "energy_above_hull_meV_per_atom": 35, "magnetic_order": "none"}, "notes_on_the_results": {"notes": ["By Löwdin's projections in the DFT code, Au's d orbitals hold 9.75 electrons, and dxy + dx²−y² − (dxz + dyz)/2 − dz² is −0.01, with z along the axis of Vzz. These counts move charge from anions to cations, so they compare only between sites with like neighbours, and to about 0.03 electron. A positive imbalance makes Vzz more positive, but uneven p orbitals, which aren't counted, often outweigh it.", "The gradient at Au is less sure than the known error says. Those of linear gold(I) were 11 to 38% too small, and those of square-planar gold(III) up to 1.9 mm/s off, most of all where the measured one is near zero.", "At Sr and Zn, a coarser mesh of k-points may change the gradient by up to a quarter, or by 0.04 × 10²¹ V/m² where it is small.", "The remaining notes are on the crystal's structure and ground state.", "Another structure of this formula, one from Alexandria in space group Pnma, lies 9 meV per atom below the crystal."]}, "run_times": {"this_property": ["r²SCAN single point with electric field gradients (4 atoms, 12,800 k-points): 2.4 min on 4 vCPUs (Intel Xeon).", "r²SCAN single point with electric field gradients on a coarser k-mesh as a check (4 atoms, 5,324 k-points): 55 s on 4 vCPUs (Intel Xeon).", "r²SCAN single point (4 atoms, 2,560 k-points): 18 s on 4 vCPUs (AMD EPYC).", "Together these used 14 vCPU-minutes."]}}